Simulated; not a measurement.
{"formula": "Cs3LiIrO4", "space_group": "C2/c", "property": "relaxed structure and formation energy", "method": {"name": "r²SCAN", "program": "dft", "known_error": "On oxides and halides in our tests, it missed measured formation enthalpies by 0.07 eV per atom and volumes by 1% on average. Its competing phases and elements may have used any of our builds. Put on one zero, their energies agreed within 0.13 meV per atom in nine of ten, but about one magnetic run in fifty ended in another state."}, "notes": ["A learned potential took the relaxation's first steps, and DFT finished it. No distortion of lower symmetry was looked for, except any that an order of spins or orbitals brings, so the crystal may be unstable against one.", "The values with spin–orbit coupling rest on a further run, with no atom moved and the spins started along c. All the others leave it out.", "The hull is built from a list of measured and predicted phases of these elements, in the same method. Most of those were relaxed by a learned potential and then loosely by DFT, which in a few left the potential's cell as it was.", "In our tests the cohesive energies of 22 transition metals missed by 0.4 eV per atom on average, and a compound carries its elements' errors in proportion.", "A label such as Cs1 counts that element's sites, in the structure's order.", "The formation energy is relative to bcc Cs, bcc Li, fcc Ir and O₂ molecules.", "Our list of phases has no other structure of this formula, so none was compared.", "With spin–orbit coupling a gap in r²SCAN is usually too narrow, so it needn't be nearer the real one than the gap without.", "The magnetic orders were compared without spin–orbit coupling, which is strong on Ir, and can change which is lowest.", "r²SCAN can choose the wrong magnetic order, or give one to a crystal that really has none."], "caution": "Some of these results are doubtful; see the notes after them.", "values": {"formation_energy_eV_per_atom": -1.475, "energy_above_hull_meV_per_atom": 0, "cohesive_energy_eV_per_atom": 3.93, "band_gap_eV": 1.2, "gap_is_direct": false, "least_direct_gap_eV": 1.22, "density_g_per_cm3": 5.94, "volume_Å3_per_atom": 20.55, "magnetic_order": "antiferromagnetic", "kind_of_order_is_decided_in_this_method": true, "net_moment_μB_per_formula_unit": 0.0, "formation_energy_with_spin_orbit_eV_per_atom": -1.479, "band_gap_with_spin_orbit_eV": 1.07, "dimensions_of_bonding": 3, "is_polar": false, "nearest_neighbours_Å": {"Ir–O": 1.91, "Li–O": 1.97, "Cs–O": 2.98}, "neighbours": {"Cs1": "6 O (2 at 3.09, 2 at 3.17 and 2 at 3.36 Å) [2 more O at 4.01 Å]", "Cs2": "6 O at 2.98 to 3.42 Å and 1 Li at 3.41 Å [1 more O at 3.87 Å]", "Li": "4 O at 1.97 Å [LiO₄, with angles of 85, 122 and 124°]", "Ir": "4 O (2 at 1.91 and 2 at 1.92 Å) [IrO₄ square]", "O1": "1 Ir at 1.91 Å, 1 Li at 1.97 Å and 4 Cs (2 at 3.00, 1 at 3.01 and 1 at 3.17 Å)", "O2": "1 Ir at 1.92 Å, 1 Li at 1.97 Å and 5 Cs at 2.98 to 3.42 Å"}, "shortest_distances_of_other_pairs_Å": {"Li–Ir": 2.82, "Cs–Ir": 3.69, "Cs–Cs": 3.74}, "lowest_mixture_of_other_formulas": [{"formula": "Cs3IrO4", "space_group": "I4/mmm", "share_of_atoms": 0.444, "formation_energy_eV_per_atom": -1.366, "structure_is_from": "Alexandria"}, {"formula": "Cs4IrO4", "space_group": "C2/m", "share_of_atoms": 0.375, "formation_energy_eV_per_atom": -1.34, "structure_is_from": "the Materials Project"}, {"formula": "Li2O", "space_group": "Fm-3m", "share_of_atoms": 0.167, "formation_energy_eV_per_atom": -1.982, "structure_is_from": "the Materials Project"}, {"formula": "Ir", "share_of_atoms": 0.014}], "energy_above_that_mixture_meV_per_atom": -35}, "structure": {"cell": {"a": 11.192, "b": 10.685, "c": 6.44, "beta": 106.14}, "sites": [["Cs", "4e", 0, 0.094, 0.25], ["Cs", "8f", 0.1567, 0.4114, 0.4736], ["Li", "4e", 0, 0.7681, 0.25], ["Ir", "4c", 0.25, 0.25, 0], ["O", "8f", 0.0943, 0.3185, 0.0141], ["O", "8f", 0.1579, 0.1451, 0.7683]], "relaxed_in": "r²SCAN", "before_relaxation": {"source": "a calculated one from the Open Quantum Materials Database", "space_group": "C2/c", "cell": {"a": 11.15, "b": 10.519, "c": 6.326, "beta": 105.8}, "sites": [["Cs", "4e", 0, 0.0953, 0.25], ["Cs", "8f", 0.1577, 0.4112, 0.4804], ["Li", "4e", 0, 0.7698, 0.25], ["Ir", "4c", 0.25, 0.25, 0], ["O", "8f", 0.0924, 0.3196, 0.017], ["O", "8f", 0.1575, 0.1408, 0.7653]]}}, "notes_on_the_results": {"notes": ["Through its 4 O, Li shares edges with 2 Ir. Through its 4 O, Ir shares edges with 2 Li. That count leaves out Cs.", "The relaxed crystal is itself among the listed phases, one from OQMD.", "The band gap is indirect, from the zone-boundary point k = (0.5, 0.5, 0) to a point near k = (0.11, 0.78, −0.33). The least direct gap lies at the zone-boundary point k = (1, 0, −0.5). Here k is in the reciprocal axes of the conventional cell.", "Without a U, the gap in r²SCAN of a compound with moments on an open d shell can be several times too narrow."]}, "run_times": {"relaxation_and_ground_state": ["The learned potential PET-MAD, first guess at the structure, which DFT may not use (18 atoms): 14 s on 4 vCPUs (AMD EPYC).", "r²SCAN single point, 2 runs (18 atoms): 10 s (48 k-points, light settings) and 17 s (30 k-points, spin-polarised) on 4 vCPUs (AMD EPYC).", "r²SCAN single point, 13 runs (spin-polarised): from 6 s (18 atoms, 48 k-points, light settings) to 21 s (36 atoms, 24 k-points, light settings) on 16 vCPUs, summing to 2.9 min.", "r²SCAN relaxation (18 atoms, 48 k-points, spin-polarised, 5 steps): 12 s on 16 vCPUs (AMD EPYC).", "r²SCAN single point with band energies, 3 runs (18 atoms, spin-polarised): from 7 s (18 k-points, bands at 16 k-points) to 34 s (120 k-points, bands at 128 k-points) on 16 vCPUs (AMD EPYC), summing to 70 s.", "r²SCAN+SOC single point with band energies, 2 runs (18 atoms, 18 k-points): 18 s (bands at 16 k-points) and 19 s (with a search for the band edges over many further k-points) on 16 vCPUs (AMD EPYC).", "Together these used 80 vCPU-minutes."]}}